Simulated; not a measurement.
{"formula": "Ba3Sn2P4", "space_group": "P2_1/c", "property": "orbital make-up of the electronic states", "method": {"name": "r²SCAN+rVV10, with Löwdin's projections of the states", "program": "our DFT code", "known_error": "In our tests on 61 crystals, our DFT code and VASP agreed within 0.05 eV on a centre and 1 point on a share nine times in ten, but another choice of orbitals often changes a share by 10 to 60% of itself, and typically moves a centre by 0.1 eV, or by 0.3 for an early metal's d and 0.7 for a metal's p."}, "notes": ["Our DFT code projects the states on free atoms' orbitals, made orthogonal by Löwdin's method, and our own script averages over energy, so counts and shares are approximate.", "A shell's centre is the mean energy of the middle 80% of its filled states, over all its element's atoms, and its marks are the means around their 10% and 90% points. Its count includes its share of the bonds, so a formally empty shell has one too.", "Energies are from the valence-band top, and states are counted down to −17 eV. A shell may have gaps between its marks, so its centre is a mean and needn't be a level. Weight in a distant band can pull a mark far out, and the centre too.", "The shares of the highest filled and the lowest empty state are means over any states that are degenerate with them. Those within 0.3 eV can differ, since a flatter band nearby can outweigh that state.", "The rest of the states lies in shells that aren't named, such as most elements' outer s, or in no orbital, as between the atoms. Most metals' empty p shells aren't projected on, so their neighbours' counts and shares take in part of that weight.", "The empty d shell of Ba is projected on for the shares, and not for the counts.", "The d shell of Ba is wide enough to take in part of the neighbours' states, so its weight in the filled states can be too high.", "These states are calculated without spin–orbit coupling, which would split Ba 5p and Sn 5p."], "caution": "The crystal's structure or ground state is in some doubt; see the notes after the results.", "structure": {"cell": {"a": 7.915, "b": 19.515, "c": 7.745, "beta": 112.54}, "sites": [["Ba", "4e", 0.2082, 0.1823, 0.0068], ["Ba", "4e", 0.2604, 0.0664, 0.5129], ["Ba", "4e", 0.2633, 0.5597, 0.5092], ["Sn", "4e", 0.2098, 0.6217, 0.0214], ["Sn", "4e", 0.3158, 0.7421, 0.8919], ["P", "4e", 0.0014, 0.553, 0.7528], ["P", "4e", 0.0425, 0.682, 0.2125], ["P", "4e", 0.4933, 0.5647, 0.243], ["P", "4e", 0.4905, 0.2028, 0.7919]], "relaxed_in": "r²SCAN+rVV10", "starting_structure": "a calculated one from the Materials Project"}, "values": {"filled_shells": {"Ba 5p": {"electrons_per_atom": 6.0, "centre_eV": -12.94, "lower_mark_eV": -13.3, "upper_mark_eV": -12.1}, "Sn 5s": {"electrons_per_atom": 1.3, "centre_eV": -7.79, "lower_mark_eV": -11.1, "upper_mark_eV": -4.4}, "Sn 5p": {"electrons_per_atom": 2.4, "centre_eV": null, "lower_mark_eV": null, "upper_mark_eV": -1.4}, "P 3p": {"electrons_per_atom": 4.4, "centre_eV": -1.63, "lower_mark_eV": -4.6, "upper_mark_eV": -0.4}}, "shares_within_0.3_eV_of_the_valence_band_top_percent": {"P 3p": 75, "Ba 5d": 11, "Sn 5p": 6, "Sn 5s": 3, "the rest": 5}, "shares_within_0.3_eV_of_the_conduction_band_bottom_percent": {"Ba 5d": 58, "P 3p": 18, "Sn 5s": 9, "Sn 5p": 8, "the rest": 8}, "shares_of_the_highest_filled_state_percent": {"P 3p": 77, "Ba 5d": 9, "Sn 5p": 8, "Sn 5s": 3, "the rest": 4}, "shares_of_the_lowest_empty_state_percent": {"Ba 5d": 63, "P 3p": 18, "Sn 5s": 7, "Sn 5p": 7, "the rest": 6}}, "ground_state": {"method": "r²SCAN+rVV10", "program": "our DFT code", "energy_above_hull_meV_per_atom": 0, "magnetic_order": "none"}, "notes_on_the_results": {"notes": ["Part of Sn 5p lies far down, among the s bands, which pull its lower mark down to −10.0 eV, and can pull its centre too, which comes out at −4.05 eV, so neither is given as a value.", "The highest energy at which Ba 5p holds most of the states is −12.58 eV, and the next band begins 1.05 eV above that.", "The remaining notes are on the crystal's structure and ground state.", "At its size, the gap in r²SCAN+rVV10 is typically 20 to 40% too narrow, by our tests, and can be under half the real one."]}, "run_times": {"this_property": ["Our DFT code, r²SCAN+rVV10 single point with density of states, 2 runs (36 atoms, 48 k-points, 192-point k-mesh for the density of states): 3.6 to 3.7 min each on 16 vCPUs (AMD EPYC).", "Of these, the runs added for the analysis of the shells (methods run: r²SCAN+rVV10) used 58 vCPU-minutes.", "Of these, the runs added for the analysis of the band edges (methods run: r²SCAN+rVV10) used 59 vCPU-minutes.", "A calculation may also rest on runs that weren't added for it."]}}